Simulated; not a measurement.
{"formula": "Cu3TeS2", "space_group": "C2/m", "property": "plasma frequency and Fermi velocity", "method": {"name": "r²SCAN", "program": "The DFT code and BoltzTraP2 26.3.1", "known_error": "In our tests on 28 metals, its plasma frequencies missed the measured ones by 13% in the median and were mostly too high, most of all in the magnets Fe and FeSn, at 1.7 and 2.6 times the measured."}, "notes": ["BoltzTraP2 interpolated the bands from 6298 irreducible k-points. The sums over the Fermi surface are at 300 K, without spin–orbit coupling. The plasma frequency is Drude's, unscreened. All electrons are taken to have one mean free path λ, which isn't calculated. Correlations that make electrons heavier are left out."], "values": {"plasma_frequency_eV": 2.63, "rms_fermi_velocity_1e5_m_per_s": 3.09, "resistivity_times_mean_free_path_1e-16_ohm_m2": 23.8, "lowest_plasma_frequency_eV": 2.1, "highest_plasma_frequency_eV": 3.33, "resistivity_times_mean_free_path_along_best_axis_1e-16_ohm_m2": 15.4, "resistivity_times_mean_free_path_along_worst_axis_1e-16_ohm_m2": 35.1}, "structure": {"cell": {"a": 20.354, "b": 3.912, "c": 6.008, "beta": 106.37}, "sites": [["Cu", "4i", 0.0542, 0, 0.405], ["Cu", "4i", 0.2666, 0, 0.8222], ["Cu", "4i", 0.3893, 0, 0.1337], ["Te", "4i", 0.3752, 0, 0.6823], ["S", "4i", 0.0572, 0, 0.7924], ["S", "4i", 0.2892, 0, 0.2484]], "relaxed_in": "r²SCAN", "starting_structure": "a calculated one from the Alexandria database"}, "ground_state": {"method": "r²SCAN", "program": "dft", "energy_above_hull_meV_per_atom": 70, "magnetic_order": "none"}, "notes_on_the_results": {"notes": ["The plasma frequency is 3.33 eV along b, 2.29 at 17° from a and 2.10 at 17° from the normal to the ab plane, with a root mean square of 2.63. On their own k-mesh, these sums have 0.53 states per eV and atom at the Fermi level.", "The resistivity times λ is 15.4 × 10⁻¹⁶ Ω m² along b, 30.7 at 10° from c and 35.1 at 10° from the normal to the bc plane, with a harmonic mean of 23.8."]}, "run_times": {"this_property": ["r²SCAN single point with band energies, 17 runs (12 atoms, 192 k-points): from 13 s (bands at 95 k-points) to 58 s (bands at 900 k-points) on 16 vCPUs (AMD EPYC), summing to 11 min.", "BoltzTraP2, band interpolation and Boltzmann transport, 4 runs (12 atoms): from 3 s (8 bands, 95 irreducible k-points) to 20 s (9 bands, 1,938 irreducible k-points) on 4 vCPUs (AMD EPYC), summing to 31 s.", "BoltzTraP2, band interpolation and Boltzmann transport (12 atoms, 9 bands, 6,298 irreducible k-points): 2.5 min on 32 vCPUs (AMD EPYC).", "Together these used 4.2 vCPU-hours."]}}